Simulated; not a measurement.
{"formula": "LaYAs", "space_group": "I4/mmm", "property": "electric field gradients and quadrupole couplings", "method": {"name": "r²SCAN+rVV10", "program": "dft", "known_error": "In our tests on 74 crystals, none a known magnet or with a U, 83 quadrupole couplings lay typically 10% from the measured ones, but small ones can be far off, and in four salts with nearly degenerate d orbitals Fe's Mössbauer splittings were mostly 1.6 to 3 times too large."}, "notes": ["The gradients are for atoms at rest. Vzz is the tensor's principal value of largest size. A coupling is the size of eQVzz/h, for the isotope's tabulated quadrupole moment Q (Stone, IAEA, INDC(NDS)-0833, 2021).", "The gradients are those of the magnetic state, whose order, uneven filling of the orbitals or slight distortion can give a site a gradient or an asymmetry that the structure's symmetry forbids. Where it makes a site's atoms differ, the largest is given. An NQR line leaves out the hyperfine field of that order, which would split it."], "caution": "Some of these results are doubtful; see the notes after them.", "structure": {"cell": {"a": 4.267, "c": 16.905}, "sites": [["La", "4c", 0, 0.5, 0], ["Y", "4e", 0, 0, 0.182], ["As", "4e", 0, 0, 0.3544]], "relaxed_in": "r²SCAN+rVV10", "starting_structure": "a calculated one from the Alexandria database"}, "values": {"sites": {"La": {"Vzz_1e21_V_per_m2": -25.1, "asymmetry": 0.35, "isotope": "139La", "quadrupole_coupling_size_MHz": 125, "highest_NQR_line_MHz": 26.4}, "Y": {"Vzz_1e21_V_per_m2": -4.46, "asymmetry": 0.0}, "As": {"Vzz_1e21_V_per_m2": -1.05, "asymmetry": 0.0, "Vzz_axis": "along c (towards a neighbouring Y)", "isotope": "75As", "quadrupole_coupling_size_MHz": 7.89, "highest_NQR_line_MHz": 3.95}}}, "ground_state": {"method": "r²SCAN+rVV10", "program": "dft", "energy_above_hull_meV_per_atom": 92, "magnetic_order": "ferromagnetic", "kind_of_order_is_decided_in_this_method": false}, "notes_on_the_results": {"notes": ["By Löwdin's projections, As's p orbital along the axis of Vzz holds 1.29 electrons, and the two across it 1.32 each on average. These counts move charge from anions to cations, so they compare only between sites with like neighbours, and to about 0.03 electron. In our tests an imbalance of under 0.2 electron followed the gradient poorly.", "At La and Y, a coarser mesh of k-points may change the gradient by up to a quarter, or by 0.04 × 10²¹ V/m² where it is small.", "The remaining notes are on the crystal's structure and ground state.", "The magnetic order is undecided, since a rougher run with opposed spins, which are slight within the atomic spheres, ended near or below parallel spins and wasn't followed up. DFT often gives a metal weak moments that the real one lacks, so this one's may not be real."]}, "run_times": {"this_property": ["r²SCAN+rVV10 single point with electric field gradients, 2 runs (6 atoms, spin-polarised): 48 s (2,700 k-points) and 63 s (1,600 k-points) on 16 vCPUs (Intel Xeon).", "r²SCAN+rVV10 single point (6 atoms, 512 k-points, spin-polarised): 2.1 min on 4 vCPUs (Intel Xeon).", "Together these used 38 vCPU-minutes."]}}